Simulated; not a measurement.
{"formula": "YScMg2", "space_group": "P4/mmm", "property": "magnetic ordering temperature, exchange couplings and magnons", "method": {"name": "r²SCAN linear response, with a classical Monte Carlo", "program": "The DFT code and UppASD 6.0.2"}, "notes": ["The spins are turned slightly, with all the electrons free to relax, and the energy is mapped on E = −Σ J e·e over pairs of unit vectors, so a positive J favours parallel spins.", "The response is on a k-mesh of 1,183 points, with 52 empty bands and a smearing of 0.1 eV.", "The Curie–Weiss temperature is much rougher than an ordering temperature, and can have the wrong sign where couplings compete.", "A coupling's neighbours are the number of such pairs that an atom of its first site has, on average."], "caution": "Some of these results are doubtful; see the notes after them.", "values": {"curie_temperature_K": 33, "mean_field_temperature_K": 40, "curie_weiss_temperature_K": 40, "model_keeps_the_order": true, "magnon_bandwidth_meV": 191, "mean_spins_with_what_they_induce_μB": {"Sc": 0.24}, "chief_couplings": [{"pair": "Sc–Sc", "distance_Å": 3.7, "neighbours": 4, "J_meV": 1.39}, {"pair": "Sc–Sc", "distance_Å": 5.23, "neighbours": 4, "J_meV": -0.73}, {"pair": "Sc–Sc", "distance_Å": 7.4, "neighbours": 4, "J_meV": 0.21}, {"pair": "Sc–Sc", "distance_Å": 7.46, "neighbours": 2, "J_meV": 0.57}, {"pair": "Sc–Sc", "distance_Å": 8.32, "neighbours": 8, "J_meV": 0.19}, {"pair": "Sc–Sc", "distance_Å": 9.11, "neighbours": 8, "J_meV": 0.53}, {"pair": "Sc–Sc", "distance_Å": 12.85, "neighbours": 8, "J_meV": -0.23}]}, "structure": {"cell": {"a": 3.7, "c": 7.458}, "sites": [["Y", "1a", 0, 0, 0], ["Sc", "1b", 0, 0, 0.5], ["Mg", "2h", 0.5, 0.5, 0.2699]], "relaxed_in": "r²SCAN", "starting_structure": "a calculated one from the Alexandria database"}, "ground_state": {"method": "r²SCAN", "program": "dft", "energy_above_hull_meV_per_atom": 12, "magnetic_order": "ferromagnetic", "kind_of_order_is_decided_in_this_method": false}, "notes_on_the_results": {"notes": ["No d or f shell in it has a moment of over 0.25 μB, so the model takes the atoms with the largest moments for its spins. Such moments needn't act as rigid spins, so its temperatures may be far off.", "In this calculation it is a metal.", "All of one atom's couplings add up to: Sc +10.2 meV. The model fades them out between 7 and 14 Å, and each sum is of the faded ones, though the chief couplings are given whole.", "In the model this order is stable against every small turn, so no spiral, canting or other order lies lower.", "Moments this small change their size as they turn, which the model leaves out, so the temperatures may be wrong by a factor of two or more.", "The magnons are from linear spin-wave theory without anisotropy, and the stiffness D of ħω = Dq² is 606 meV Å², the geometric mean of three principal values that run from 400 to 1400. That is an exchange stiffness A of 0.57 pJ/m. But the long waves depend too much on distant couplings for that to be given as a value. The higher magnons would be broadened by the electrons' spin flips. The model holds these small moments at a fixed size, so its magnons may be far off.", "The remaining notes are on the crystal's structure and ground state.", "The magnetic order is undecided, since the lowest states are too close to rank with confidence. DFT often gives a metal weak moments that the real one lacks, so this one's may not be real."]}, "run_times": {"this_property": ["r²SCAN single point (4 atoms, 150 k-points, spin-polarised, light settings): 10 s on 4 vCPUs (AMD EPYC).", "r²SCAN single point with exchange couplings (4 atoms, 1,183 k-points, spin-polarised): 9.7 min on 4 vCPUs (AMD EPYC).", "UppASD, classical Heisenberg Monte Carlo temperature scan with the model's ground state and spin waves (1 spin and 59 couplings per cell, supercells of some thousands of spins): 24 s on 16 vCPUs (AMD EPYC).", "Together these used 46 vCPU-minutes."]}}